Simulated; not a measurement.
{"series": "Core levels after adsorption of aromatic rings on α-cristobalite SiO₂(101) with 2.4 OSiMe₃ and 2.4 OH per nm²", "what_changes": "the ring", "about": "These values are gathered from the members' own records, and the series may have further members that aren't given here. A pair of members is compared in the methods that have both. The methods disagree on it if two put it in opposite orders, each by more than any stated margin, and it's otherwise too close to tell if one is within that margin. Signs are counted likewise. A percentage is null where the mean size is within the margin. Agreement between methods doesn't show that they're right.", "quantities": [{"quantity": "N 1s binding energy from the clean face's vacuum level, in eV", "methods_and_checks": ["Plane-wave PAW DFT in VASP 6.6.1, as the difference of total energies with and without a core hole, corrected on a surface for the hole's periodic images. Each functional takes the same structure, which r²SCAN+rVV10 in our DFT code relaxed, mostly from a learned potential's proposal. Each element's binding energies are tied to one measured line, so the functionals' agreement on their size shows little, and it's their changes between members that test them. The runs have a frozen core, and on our test molecules r²SCAN's 2p shifts of Al, Si, P and S were on average 6 to 7% larger than all-electron PySCF's, by up to 0.6 eV, and some metals' were off by as large a share or more. A small shift whose initial- and final-state parts nearly cancel can be off by a larger one. A member with unlike atoms of an element gives the sort that its note names. Unless the quantity names an element, that atom can be of another element from one member to the next, as the one that binds comes first. Outside metals each face has its own zero, its vacuum level, so a change of binding energy between faces includes that of their potentials, and spectra wouldn't show it as it stands. Members can differ in their site and coverage, and their own records have the known errors."], "members": [{"member": "pyridine", "note": "1s of N in pyridine (which has no bond to the surface), bonded to 2 C; its sort is unchecked against measurements", "r²SCAN": 404.48, "HSE06": 404.53, "PBEsol": 404.55}, {"member": "imidazole", "note": "1s of N in imidazole (which has no bond to the surface), bonded to 2 C; its sort is unchecked against measurements", "r²SCAN": 403.92, "HSE06": 403.94, "PBEsol": 404.0}, {"member": "triazole", "note": "1s of N in triazole (which has no bond to the surface), bonded to C and N; its sort is unchecked against measurements", "r²SCAN": 404.9, "HSE06": 404.94, "PBEsol": 404.98}, {"member": "benzotriazole", "note": "1s of N in benzotriazole (which has no bond to the surface), bonded to H, N and C; its sort is unchecked against measurements", "r²SCAN": 406.01, "HSE06": 406.07, "PBEsol": 406.01}], "agreement": {"margin": 0.1, "all methods": {"on_each_member's_sign": {"agree": 4, "disagree": 0}, "on_each_pair's_order": {"agree": 6, "disagree": 0}}, "HSE06 against r²SCAN": {"on_each_member's_sign": {"agree": 4, "disagree": 0}, "on_each_pair's_order": {"agree": 6, "disagree": 0}, "mean_difference": 0.0425, "mean_absolute_difference_as_percent_of_the_mean_size": 0.0, "mean_absolute_difference_in_changes_between_members_as_percent_of_their_mean_size": 1.9}, "PBEsol against r²SCAN": {"on_each_member's_sign": {"agree": 4, "disagree": 0}, "on_each_pair's_order": {"agree": 6, "disagree": 0}, "mean_difference": 0.0575, "mean_absolute_difference_as_percent_of_the_mean_size": 0.0, "mean_absolute_difference_in_changes_between_members_as_percent_of_their_mean_size": 3.7}}}, {"quantity": "shift of the named atom's line from the free molecule's, in eV", "methods_and_checks": ["Plane-wave PAW DFT in VASP 6.6.1, as the difference of total energies with and without a core hole, corrected on a surface for the hole's periodic images. Each functional takes the same structure, which r²SCAN+rVV10 in our DFT code relaxed, mostly from a learned potential's proposal. Each element's binding energies are tied to one measured line, so the functionals' agreement on their size shows little, and it's their changes between members that test them. The runs have a frozen core, and on our test molecules r²SCAN's 2p shifts of Al, Si, P and S were on average 6 to 7% larger than all-electron PySCF's, by up to 0.6 eV, and some metals' were off by as large a share or more. A small shift whose initial- and final-state parts nearly cancel can be off by a larger one. A member with unlike atoms of an element gives the sort that its note names. Unless the quantity names an element, that atom can be of another element from one member to the next, as the one that binds comes first. Outside metals each face has its own zero, its vacuum level, so a change of binding energy between faces includes that of their potentials, and spectra wouldn't show it as it stands. Members can differ in their site and coverage, and their own records have the known errors."], "members": [{"member": "pyridine", "note": "1s of N in pyridine (which has no bond to the surface), bonded to 2 C; counted from free pyridine's N bonded to 2 C; its sort is unchecked against measurements", "r²SCAN": -0.1, "HSE06": -0.08, "PBEsol": -0.13}, {"member": "imidazole", "note": "1s of N in imidazole (which has no bond to the surface), bonded to 2 C; counted from free imidazole's N bonded to 2 C; its sort is unchecked against measurements", "r²SCAN": -0.41, "HSE06": -0.44, "PBEsol": -0.45}, {"member": "triazole", "note": "1s of N in triazole (which has no bond to the surface), bonded to C and N; counted from free triazole's N bonded to C and N; its sort is unchecked against measurements", "r²SCAN": -0.89, "HSE06": -0.93, "PBEsol": -0.93}, {"member": "benzotriazole", "note": "1s of N in benzotriazole (which has no bond to the surface), bonded to H, N and C; counted from free benzotriazole's N bonded to H, C and N; its sort is unchecked against measurements", "r²SCAN": -0.91, "HSE06": -0.91, "PBEsol": -0.97}], "agreement": {"margin": 0.1, "all methods": {"on_each_member's_sign": {"agree": 3, "disagree": 0, "too_close_to_tell": 1}, "on_each_pair's_order": {"agree": 5, "disagree": 0, "too_close_to_tell": 1}}, "HSE06 against r²SCAN": {"on_each_member's_sign": {"agree": 3, "disagree": 0, "too_close_to_tell": 1}, "on_each_pair's_order": {"agree": 5, "disagree": 0, "too_close_to_tell": 1}, "mean_difference": -0.0125, "mean_absolute_difference_as_percent_of_the_mean_size": 3.9, "mean_absolute_difference_in_changes_between_members_as_percent_of_their_mean_size": 7.2}, "PBEsol against r²SCAN": {"on_each_member's_sign": {"agree": 3, "disagree": 0, "too_close_to_tell": 1}, "on_each_pair's_order": {"agree": 5, "disagree": 0, "too_close_to_tell": 1}, "mean_difference": -0.0425, "mean_absolute_difference_as_percent_of_the_mean_size": 7.4, "mean_absolute_difference_in_changes_between_members_as_percent_of_their_mean_size": 3.1}}}, {"quantity": "C 1s binding energy from the clean face's vacuum level, in eV", "methods_and_checks": ["Plane-wave PAW DFT in VASP 6.6.1, as the difference of total energies with and without a core hole, corrected on a surface for the hole's periodic images. Each functional takes the same structure, which r²SCAN+rVV10 in our DFT code relaxed, mostly from a learned potential's proposal. Each element's binding energies are tied to one measured line, so the functionals' agreement on their size shows little, and it's their changes between members that test them. The runs have a frozen core, and on our test molecules r²SCAN's 2p shifts of Al, Si, P and S were on average 6 to 7% larger than all-electron PySCF's, by up to 0.6 eV, and some metals' were off by as large a share or more. A small shift whose initial- and final-state parts nearly cancel can be off by a larger one. A member with unlike atoms of an element gives the sort that its note names. Unless the quantity names an element, that atom can be of another element from one member to the next, as the one that binds comes first. Outside metals each face has its own zero, its vacuum level, so a change of binding energy between faces includes that of their potentials, and spectra wouldn't show it as it stands. Members can differ in their site and coverage, and their own records have the known errors."], "members": [{"member": "pyridine", "note": "1s of C in pyridine (which has no bond to the surface), bonded to H, N and C; its sort is unchecked against measurements", "r²SCAN": 290.91, "HSE06": 290.97, "PBEsol": 290.91}, {"member": "imidazole", "note": "1s of C in imidazole (which has no bond to the surface), bonded to H and 2 N; its sort is unchecked against measurements", "r²SCAN": 291.15, "HSE06": 291.22, "PBEsol": 291.12}, {"member": "triazole", "note": "1s of C in triazole (which has no bond to the surface), bonded to H and 2 N; the mean of 1 at 291.23 and 1 at 291.71 in r²SCAN; its sort is unchecked against measurements", "r²SCAN": 291.47, "HSE06": 291.56, "PBEsol": 291.44}, {"member": "benzotriazole", "note": "1s of C in benzotriazole (which has no bond to the surface), bonded to N and 2 C; the mean of 1 at 290.52 and 1 at 290.99 in r²SCAN; its sort is unchecked against measurements", "r²SCAN": 290.75, "HSE06": 290.82, "PBEsol": 290.81}], "agreement": {"margin": 0.1, "all methods": {"on_each_member's_sign": {"agree": 4, "disagree": 0}, "on_each_pair's_order": {"agree": 5, "disagree": 0, "too_close_to_tell": 1}}, "HSE06 against r²SCAN": {"on_each_member's_sign": {"agree": 4, "disagree": 0}, "on_each_pair's_order": {"agree": 6, "disagree": 0}, "mean_difference": 0.0725, "mean_absolute_difference_as_percent_of_the_mean_size": 0.0, "mean_absolute_difference_in_changes_between_members_as_percent_of_their_mean_size": 3.7}, "PBEsol against r²SCAN": {"on_each_member's_sign": {"agree": 4, "disagree": 0}, "on_each_pair's_order": {"agree": 5, "disagree": 0, "too_close_to_tell": 1}, "mean_difference": 0.0, "mean_absolute_difference_as_percent_of_the_mean_size": 0.0, "mean_absolute_difference_in_changes_between_members_as_percent_of_their_mean_size": 12.5}}}]}